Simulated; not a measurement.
{"formula": "Sr3Sc2O6", "space_group": "I4/mmm", "property": "surface energy and band edges", "of": {"face": "(1 0 1)", "termination": "ScO, with O at 0.42 Å beneath it as cut"}, "method": {"name": "r²SCAN on a slab, with HSE06 for the band edges that are marked so", "program": "dft", "known_error": "In our tests on ten faces, ionisation energies were on average 0.4 eV off in HSE06 and 0.8 in r²SCAN, and up to 1.1 and 1.7 too low (MgO), and seven faces' affinities 0.3 and 0.4 eV off on average, and up to 0.9 and 1.2; the surface energy is untested."}, "notes": ["The cut breaks 19.3 Sr–O (2.62 to 2.89 Å) and 4.8 Sc–O (2.06 Å) bonds per nm², for the two new faces together.", "The slab is bare and stoichiometric. A learned potential (PET-OMat) chose its cut and starting positions, from which r²SCAN relaxed it, with its middle held. A reconstruction may have been missed.", "The remaining notes are on the crystal's structure and ground state.", "The gap in r²SCAN is typically 20 to 30% too narrow, by our tests."], "structure": {"cell": {"a": 4.056, "c": 20.066}, "sites": [["Sr", "2a", 0, 0, 0], ["Sr", "4e", 0, 0, 0.1811], ["Sc", "4e", 0, 0, 0.3986], ["O", "4e", 0, 0, 0.3013], ["O", "8g", 0, 0.5, 0.0826]], "relaxed_in": "r²SCAN", "starting_structure": "a calculated one, made by putting other elements into a structure from the Materials Project or the Crystallography Open Database and relaxing it with the learned potential PET-OMat", "slab": {"atoms": 55, "thickness_A": 19.9, "surface_cell": {"a": 4.06, "b": 10.44, "gamma": 101.2}}}, "values": {"surface_energy_J_per_m2": 0.85, "ionisation_energy_eV": 4.46, "electron_affinity_eV": 1.43, "ionisation_energy_hse06_eV": 5.1, "electron_affinity_hse06_eV": 1.05, "gap_at_face_eV": 3.03, "tensile_surface_stress_averaged_over_directions_N_per_m": 1.7, "outer_atoms_move_out_from_slab_middle_A": {"Sc": -0.16, "O": 0.05}}, "ground_state": {"method": "r²SCAN", "program": "dft", "energy_above_hull_meV_per_atom": 35, "magnetic_order": "none"}, "run_times": {"this_property": ["The learned potential PET-OMat, first guess at the structure, which DFT may not use (11 atoms): 9 s on 4 vCPUs (Intel Xeon).", "The learned potential PET-OMat, screening and relaxations of candidate slabs, 3 runs (at most 128 atoms): from 35 s (1 face) to 5.6 min (13 faces) on 16 vCPUs (Intel Xeon), summing to 7.2 min.", "r²SCAN relaxation in a fixed cell, 7 runs (cell with vacuum): from 11 s (33 atoms, 16 k-points, 2 steps) to 39 s (55 atoms, 8 k-points, 8 steps) on 16 vCPUs (AMD EPYC), summing to 3.1 min.", "r²SCAN relaxation in a fixed cell (22 atoms, 16 k-points, cell with vacuum, 4 steps): 17 s on 4 vCPUs (AMD EPYC).", "r²SCAN single point, 12 runs: from 8 s (11 atoms, 75 k-points) to 37 s (33 atoms, 10 k-points, cell with vacuum) on 4 vCPUs (AMD EPYC), summing to 4.4 min.", "r²SCAN single point, 3 runs (55 atoms, 10 k-points, cell with vacuum): 23 to 29 s each on 16 vCPUs (AMD EPYC), summing to 78 s.", "r²SCAN single point with band energies, 4 runs (cell with vacuum): from 18 s (33 atoms, 25 k-points, bands at 23 k-points) to 52 s (55 atoms, 10 k-points, bands at 24 k-points) on 16 vCPUs (AMD EPYC), summing to 2.8 min.", "r²SCAN single point with band energies (11 atoms, 49 k-points, bands at 1 k-point): 6 s on 4 vCPUs (AMD EPYC).", "HSE06 single point with band energies (11 atoms, 49 k-points, bands at 2 k-points): 7 s on 16 vCPUs (AMD EPYC).", "HSE06 single point, 4 runs (9 k-points, cell with vacuum): from 36 s (22 atoms) to 8.7 min (33 atoms) on 16 vCPUs (AMD EPYC), summing to 26 min.", "Together these used 11 vCPU-hours.", "These runs were for 4 cuts of its faces together."]}}